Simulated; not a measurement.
{"series": "Capture at the (-1/-2) level of interstitial Fe, in several hosts", "what_changes": "the host", "about": "These values are gathered from the members' own records, and the series may have further members that aren't given here. A pair of members is compared in the methods that have both. The methods disagree on it if two put it in opposite orders, each by more than any stated margin, and it's otherwise too close to tell if one is within that margin. Signs are counted likewise. A percentage is null where the mean size is within the margin. Agreement between methods doesn't show that they're right.", "quantities": [{"quantity": "the level above the valence band, in eV", "methods_and_checks": ["DFT, in supercells of 120 to 224 sites, with the screened hybrid HSE06, r²SCAN with 1/ε∞ of exact exchange (DD-r²SCAN), the middle-range hybrid HISS and plain r²SCAN. Each has its own band edges and its own curves, along the line between the two charges' minima. A small v is a vacancy. HSE06's levels passed their lab check, missing 55 measured ones, mostly in Si, Ge and GaN, by 0.13 eV on average (10% of the gap), while HISS's and r²SCAN's failed it. HSE06's differences within a host missed by 0.14 eV, nearly their own mean size, its only three in oxides were about 0.4 eV too shallow, and no gate oxide or silicon nitride was checked."], "members": [{"member": "Fe_i in 4H-SiC", "HSE06": 2.94, "DD-r²SCAN": 3.09, "HISS": 3.51, "r²SCAN": 2.3}, {"member": "Fe_i in α-Al₂O₃", "note": "-1 is never the stable charge. Its own record has further notes.", "HSE06": 7.14, "DD-r²SCAN": 8.12, "HISS": 7.91, "r²SCAN": 6.51}], "agreement": {"margin": 0.03, "all methods": {"on_each_member's_sign": {"agree": 2, "disagree": 0}, "on_each_pair's_order": {"agree": 1, "disagree": 0}}, "DD-r²SCAN against HSE06": {"on_each_member's_sign": {"agree": 2, "disagree": 0}, "on_each_pair's_order": {"agree": 1, "disagree": 0}, "mean_difference": 0.565, "mean_absolute_difference_as_percent_of_the_mean_size": 11.2, "mean_absolute_difference_in_changes_between_members_as_percent_of_their_mean_size": 19.8}, "HISS against HSE06": {"on_each_member's_sign": {"agree": 2, "disagree": 0}, "on_each_pair's_order": {"agree": 1, "disagree": 0}, "mean_difference": 0.67, "mean_absolute_difference_as_percent_of_the_mean_size": 13.3, "mean_absolute_difference_in_changes_between_members_as_percent_of_their_mean_size": 4.8}, "r²SCAN against HSE06": {"on_each_member's_sign": {"agree": 2, "disagree": 0}, "on_each_pair's_order": {"agree": 1, "disagree": 0}, "mean_difference": -0.635, "mean_absolute_difference_as_percent_of_the_mean_size": 12.6, "mean_absolute_difference_in_changes_between_members_as_percent_of_their_mean_size": 0.2}}}, {"quantity": "the mean of the two charges' relaxation energies, in eV", "methods_and_checks": ["DFT, in supercells of 120 to 224 sites, with the screened hybrid HSE06, r²SCAN with 1/ε∞ of exact exchange (DD-r²SCAN), the middle-range hybrid HISS and plain r²SCAN. Each has its own band edges and its own curves, along the line between the two charges' minima. A small v is a vacancy. These missed their lab check: 20 in HSE06, mostly in GaN, were too large by 0.17 eV on average (53% of their mean), as an offset and not a factor, though changes within a host were good to 28%."], "members": [{"member": "Fe_i in 4H-SiC", "HSE06": 0.33, "DD-r²SCAN": 0.34, "r²SCAN": 0.29}, {"member": "Fe_i in α-Al₂O₃", "note": "-1 is never the stable charge. Its own record has further notes. HSE06's, DD-r²SCAN's, HISS's and r²SCAN's rest on an extended curve.", "DD-r²SCAN": 2.16, "HISS": 2.28}]}, {"quantity": "the classical barrier to capturing an electron, in eV, where the level is in the gap and the curves give one under 2.5", "methods_and_checks": ["DFT, in supercells of 120 to 224 sites, with the screened hybrid HSE06, r²SCAN with 1/ε∞ of exact exchange (DD-r²SCAN), the middle-range hybrid HISS and plain r²SCAN. Each has its own band edges and its own curves, along the line between the two charges' minima. A small v is a vacancy. These missed their lab check: half of 16 in HSE06 were 0.12 to 2.3 eV where the measured activation energy is under 0.09, so a high one doesn't show that the real capture is slow."], "members": [{"member": "Fe_i in 4H-SiC", "HSE06": 0.01, "DD-r²SCAN": 0.01, "HISS": 0.03, "r²SCAN": 0.0}, {"member": "Fe_i in α-Al₂O₃", "note": "-1 is never the stable charge. Its own record has further notes. HSE06's, DD-r²SCAN's and r²SCAN's rest on an extended curve."}]}]}